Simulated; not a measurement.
{"formula": "CaMo2O4", "space_group": "Fd-3m", "property": "surface energy and band edges", "of": {"face": "(3 1 1)", "terminations": ["2 O (out of 3 O), with O at 0.25 Å beneath it as cut", "O (out of 3 O), with Mo at 0.60 Å beneath it as cut"]}, "method": {"name": "r²SCAN+U (U = 2.7 eV on Mo) on a slab, with HSE06 for the band edges that are marked so", "program": "dft", "known_error": "Magnets with a gap are untested, and on ten faces of other crystals ionisation energies were on average 0.8 eV too low in r²SCAN and 0.4 eV off in HSE06, and up to 1.7 and 1.1 too low. No slab in those tests had a U."}, "notes": ["The slab was started in the crystal's magnetic order, and no other was tried at the face.", "The band edges are the crystal's own, and leave out the face's states in the gap, which either side may hold.", "The moments are sizes, for each element's outermost atoms, however deep those lie. Each is within a sphere whose radius is about 0.4 of its atom's shortest bond, so a change in that bond at the face changes the value by that alone.", "The cut shares one plane's atoms unevenly between the two sides, and a face that ends in a whole plane can have very different values.", "The cut breaks 11.5 Mo–O (2.15 to 2.16 Å) and 4.3 Ca–O (2.23 Å) bonds per nm², for the two new faces together.", "The slab's two sides differ, so its energy and stress are their means, and any pair of numbers is in the order of the terminations.", "With a U, the d or f electrons at a face may have several states, and no other was sought.", "The slab is bare and stoichiometric. A learned potential (PET-OMat) chose its cut and starting positions, from which r²SCAN+U relaxed it, with its middle held. A reconstruction may have been missed.", "The remaining notes are on the crystal's structure and ground state.", "The gap in r²SCAN+U may be too narrow, but a U on Mo or W can also open a gap in a crystal that is really a metal.", "r²SCAN+U can choose the wrong magnetic order, or give one to a crystal that really has none."], "caution": "Some of these results are doubtful; see the notes after them.", "values": {"mean_surface_energy_J_per_m2": 1.52, "ionisation_energy_eV": [4.25, 4.61], "electron_affinity_eV": [1.22, 1.58], "ionisation_energy_hse06_eV": [3.98, 4.32], "electron_affinity_hse06_eV": [1.05, 1.4], "filled_surface_states_above_valence_top_eV": 0.57, "empty_surface_states_below_conduction_bottom_eV": 1.19, "mean_tensile_surface_stress_averaged_over_directions_N_per_m": 1.2, "outer_atoms_move_out_from_slab_middle_A": [{"O": {"least": -0.38, "greatest": 0.04}}, {"O": {"least": -0.68, "greatest": -0.27}}], "moment_within_spheres_of_topmost_atoms_μB": [{"Mo": 1.58}, {"Mo": {"least": 1.4, "greatest": 1.95}}], "their_moment_within_spheres_in_the_crystal_μB": [{"Mo": 1.77}, {"Mo": 1.77}]}, "structure": {"origin_choice": 2, "cell": {"a": 9.142}, "sites": [["Ca", "8a", 0.125, 0.125, 0.125], ["Mo", "16d", 0.5, 0.5, 0.5], ["O", "32e", 0.2656, 0.2656, 0.2656]], "relaxed_in": "r²SCAN+U (U = 2.7 eV on Mo)", "starting_structure": "a calculated one from the Materials Project", "slab": {"atoms": 168, "thickness_A": 16.4, "surface_cell": {"a": 11.32, "b": 13.0, "gamma": 108.4}}}, "ground_state": {"method": "r²SCAN+U", "program": "dft", "energy_above_hull_meV_per_atom": 34, "magnetic_order": "antiferromagnetic"}, "notes_on_the_results": {"notes": ["Relaxing moves O atoms by up to 1.4 Å, so the values are of a face that has rearranged, and may no longer end as it was cut.", "Another cut of this face, which the learned potential puts about as low or lower, wasn't calculated to the end or failed a check.", "The remaining notes are on the crystal's structure and ground state.", "The crystal lies 34 meV per atom above another structure of this formula, one from the Materials Project in space group Pnma.", "In its magnetic order, a distortion strains the crystal by up to 2.2% and shifts atoms by up to 0.06 Å, which is averaged out in the structure that is given.", "A U works against bonds between atoms of Mo or W, and favours moments in their place. In this crystal, atoms of Mo or W have moments, and their polyhedra share edges or faces. Not all such neighbours really bond. But if these do, their moments, their couplings and the gap may be false, and a form with shorter bonds may be more stable. An oxide may also seem much more stable than it is: of 36 with such moments, the U lowered the energy above the hull in 28, and by over 100 meV per atom in 11."]}, "run_times": {"this_property": ["The learned potential PET-OMat, first guess at the structure, which DFT may not use (28 atoms): 10 s on 4 vCPUs (Intel Xeon).", "The learned potential PET-OMat, screening and relaxations of candidate slabs, 5 runs: from 9 s (at most 96 atoms) to 5.3 min (at most 200 atoms, 2 faces) on 16 vCPUs, summing to 14 min.", "r²SCAN+U single point, 15 runs (spin-polarised): from 30 s (56 atoms, 4 k-points, cell with vacuum) to 7.7 min (168 atoms, 4 k-points, cell with vacuum) on 16 vCPUs (AMD EPYC), summing to 47 min.", "r²SCAN+U single point, 2 runs (28 atoms, spin-polarised): 42 s (48 k-points) and 63 s (40 k-points) on 4 vCPUs.", "r²SCAN+U single point, 5 runs (spin-polarised, cell with vacuum): from 6.0 min (84 atoms, 45 k-points) to 30 min (84 atoms, 81 k-points) on 32 vCPUs, summing to 75 min.", "r²SCAN+U single point (56 atoms, 45 k-points, spin-polarised, cell with vacuum): 14 s on one H100 GPU.", "r²SCAN+U relaxation in a fixed cell, 7 runs (spin-polarised, cell with vacuum): from 2.0 min (56 atoms, 9 k-points, 7 steps) to 23 min (112 atoms, 4 k-points, 21 steps) on 16 vCPUs (AMD EPYC), summing to 71 min.", "r²SCAN+U single point with band energies (84 atoms, 45 k-points, bands at 17 k-points, spin-polarised, cell with vacuum): 9.6 min on 32 vCPUs (AMD EPYC).", "r²SCAN+U single point with band energies, 2 runs (28 atoms, bands at 1 k-point, spin-polarised): 31 s (18 k-points) and 37 s (32 k-points) on 4 vCPUs (AMD EPYC).", "r²SCAN+U single point with band energies, 2 runs (spin-polarised, cell with vacuum): 6.0 min (84 atoms, 16 k-points, bands at 20 k-points) and 15 min (168 atoms, 4 k-points, bands at 14 k-points) on 16 vCPUs (AMD EPYC).", "HSE06 single point with band energies (28 atoms, 18 k-points, bands at 4 k-points, spin-polarised): 61 s on 16 vCPUs (AMD EPYC).", "PBEsol+U single point (28 atoms, 8 k-points, spin-polarised): 13 s on 4 vCPUs (Intel Xeon Platinum 8488C).", "HSE06 single point, 2 runs (spin-polarised): 77 s (28 atoms, 18 k-points) and 48 min (56 atoms, 4 k-points, cell with vacuum) on 16 vCPUs (AMD EPYC).", "HSE06 single point, 2 runs (spin-polarised, cell with vacuum): 84 min (56 atoms, 8 k-points) and 1.8 h (112 atoms, 2 k-points) on 32 vCPUs.", "Together these used 203 vCPU-hours and 14 s of an H100.", "These runs were for 6 cuts of its faces together."]}}